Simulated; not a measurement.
{"formula": "YRh2Ga", "space_group": "R-3m", "property": "electric field gradients and quadrupole couplings", "method": {"name": "r²SCAN", "program": "dft", "known_error": "In our tests on 74 crystals, 83 quadrupole couplings of various elements lay typically 10% from the measured ones, and within 25% four times in five, though small ones can be far off."}, "notes": ["The gradients are for atoms at rest. Vzz is the tensor's principal value of largest size. A coupling is the size of eQVzz/h, for the isotope's tabulated quadrupole moment Q (Stone, IAEA, INDC(NDS)-0833, 2021). A site's number counts its element's sites in the structure's order."], "caution": "Some of these results are doubtful; see the notes after them.", "values": {"sites": {"Y1": {"Vzz_1e21_V_per_m2": 5.79, "asymmetry": 0.0}, "Y2": {"Vzz_1e21_V_per_m2": 2.03, "asymmetry": 0.0}, "Rh": {"Vzz_1e21_V_per_m2": -9.95, "asymmetry": 0.53}, "Ga1": {"Vzz_1e21_V_per_m2": -7.03, "asymmetry": 0.0, "Vzz_axis": "along c", "isotope": "69Ga", "quadrupole_coupling_size_MHz": 29.0, "highest_NQR_line_MHz": 14.5}, "Ga2": {"Vzz_1e21_V_per_m2": -8.69, "asymmetry": 0.0, "Vzz_axis": "along c", "isotope": "69Ga", "quadrupole_coupling_size_MHz": 35.9, "highest_NQR_line_MHz": 18.0}}}, "structure": {"cell": {"a": 5.533, "c": 23.34}, "sites": [["Y", "3a", 0, 0, 0], ["Y", "6c", 0, 0, 0.1404], ["Rh", "18h", 0.1643, 0.8357, 0.2509], ["Ga", "3b", 0, 0, 0.5], ["Ga", "6c", 0, 0, 0.3341]], "relaxed_in": "r²SCAN", "starting_structure": "a calculated one from the Alexandria database"}, "ground_state": {"method": "r²SCAN", "program": "dft", "energy_above_hull_meV_per_atom": 0, "magnetic_order": "none"}, "notes_on_the_results": {"notes": ["By Löwdin's projections, Ga1's p orbital along the axis of Vzz holds 0.84 electrons, and the two across it 0.78 each on average; Ga2's p orbital along the axis of Vzz holds 0.83 electrons, and the two across it 0.72 each on average. These counts move charge from anions to cations, so they compare only between sites with like neighbours, and to about 0.03 electron. In our tests an imbalance of under 0.2 electron followed the gradient poorly.", "At Y1, Y2 and Rh, a coarser mesh of k-points may change the gradient by up to a quarter, or by 0.04 × 10²¹ V/m² where it is small."]}, "run_times": {"this_property": ["r²SCAN single point with electric field gradients (12 atoms, 1,323 k-points): 16 s on 16 vCPUs (AMD EPYC).", "r²SCAN single point with electric field gradients (12 atoms, 500 k-points): 23 s on 4 vCPUs (AMD EPYC).", "r²SCAN single point (12 atoms, 500 k-points): 32 s on 4 vCPUs (AMD EPYC).", "Together these used 7.9 vCPU-minutes."]}}